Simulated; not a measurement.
{"material": "amorphous Si₅₄P₃₀Ti₁₆ oxide", "nominal_atomic_percent": {"O": 68.25, "P": 9.52, "Si": 17.14, "Ti": 5.08}, "how_its_cells_were_made": "The learned potential PET-MAD-S 1.6 cooled 6 melts of about 101 atoms (starting temperature 3700 to 4500 K) at 82 to 98 K/ps, with its pressure corrected to DFT's, to 45% of their starting temperature, and then to 300 K in a few ps. VASP, in r²SCAN+rVV10 without spin, then relaxed each glass's atoms and volume at 0 K. Springs kept the hot anions from pairing. So fast a quench leaves more disorder than a real glass has, and the composition may really crystallise or unmix.", "cell": "Number 2 of 6. One cell's values scatter about the glass's.", "atoms_in_the_cell": {"O": 71, "P": 10, "Si": 18, "Ti": 5}, "structure": {"method": "A learned potential's quench, last relaxed in r²SCAN+rVV10 by our DFT code.", "cubic_cell_side_angstrom": 11.349, "positions_angstrom": {"O": [[1.0, 3.51, 2.95], [9.04, 5.81, 9.15], [0.97, 6.92, 5.42], [8.59, 3.28, 9.22], [0.73, 9.43, 4.62], [1.82, 5.18, 1.07], [1.78, 0.79, 8.45], [1.3, 3.88, 8.77], [6.68, 4.7, 4.75], [1.91, 4.9, 6.52], [3.18, 2.92, 1.62], [3.01, 7.09, 2.7], [5.17, 1.97, 3.04], [6.96, 8.49, 5.39], [0.87, 0.38, 5.73], [8.4, 10.6, 11.2], [9.34, 8.42, 0.89], [2.18, 10.5, 11.28], [4.73, 9.78, 10.97], [5.07, 7.15, 10.36], [2.63, 10.07, 6.13], [4.97, 8.06, 1.56], [1.01, 8.82, 9.57], [5.42, 6.68, 3.66], [0.57, 2.83, 6.55], [9.56, 11.09, 2.71], [6.06, 6.31, 6.53], [10.82, 4.9, 7.3], [9.49, 9.48, 5.32], [9.32, 0.0, 8.96], [10.69, 2.03, 4.41], [0.29, 9.55, 7.0], [2.56, 6.75, 10.15], [4.21, 4.71, 10.85], [10.05, 7.41, 7.24], [7.47, 4.24, 7.04], [5.62, 5.24, 1.63], [10.1, 4.51, 3.92], [4.05, 0.43, 1.16], [10.98, 10.45, 10.96], [7.44, 4.84, 10.97], [7.01, 8.54, 11.31], [7.82, 10.58, 6.9], [0.13, 6.44, 9.3], [7.19, 3.39, 2.61], [7.04, 1.99, 4.76], [8.39, 6.0, 2.6], [5.94, 3.42, 8.95], [2.01, 7.19, 7.65], [4.1, 5.32, 8.47], [10.04, 2.73, 1.97], [7.49, 10.72, 4.25], [4.09, 0.21, 7.48], [7.45, 9.85, 1.98], [5.54, 2.47, 0.5], [3.63, 2.53, 8.19], [3.31, 9.44, 8.6], [7.33, 0.95, 2.41], [3.88, 0.75, 9.93], [7.45, 1.57, 7.74], [3.51, 6.73, 5.75], [0.82, 2.77, 0.43], [10.03, 4.16, 11.12], [4.85, 9.27, 6.63], [1.06, 8.3, 0.76], [9.77, 7.05, 4.56], [9.82, 1.09, 6.68], [11.14, 6.42, 2.44], [5.07, 3.97, 6.54], [9.91, 1.48, 11.03], [4.42, 8.77, 3.97]], "P": [[6.32, 4.86, 6.2], [8.12, 11.01, 2.88], [2.12, 6.48, 6.27], [0.81, 4.09, 7.42], [8.19, 9.28, 0.67], [3.69, 10.0, 7.31], [3.21, 1.06, 8.55], [6.71, 2.11, 3.34], [4.41, 7.64, 2.94], [1.06, 10.19, 5.88]], "Si": [[11.12, 1.56, 5.88], [7.95, 9.77, 5.51], [4.58, 3.82, 8.11], [10.8, 3.19, 3.32], [3.68, 10.99, 11.14], [1.73, 3.6, 1.49], [8.81, 4.58, 10.18], [10.3, 6.2, 8.23], [8.63, 0.45, 7.57], [7.37, 3.07, 8.22], [3.96, 6.02, 9.95], [9.72, 11.32, 10.52], [9.85, 6.02, 3.36], [0.93, 9.52, 11.01], [1.43, 7.34, 9.16], [5.4, 8.38, 0.0], [10.54, 2.75, 0.43], [4.44, 1.93, 1.56]], "Ti": [[10.7, 8.17, 5.66], [5.3, 7.84, 5.5], [5.82, 4.22, 0.17], [1.36, 6.8, 1.72], [6.82, 5.23, 2.96]]}}, "density": {"method": "The volume that VASP's r²SCAN+rVV10 gave after the learned potential's quench.", "known_error": "It was 4% from the measured density (root mean square) in 45 oxide glasses and dense films.", "g_per_cm3": 2.49}, "thermal_conductivity": {"method": "Calculated by the harmonic theory of Allen and Feldman, in r²SCAN+rVV10 without spin, by our plane-wave PAW DFT code. That relaxed the cell's atoms again at its volume, to 0.003 eV/Å, and found its force constants by perturbation theory, at 500 eV and Γ. They were interpolated to 4×4×4 wavevectors, with the long-ranged forces of the Born charges. A mode's diffusivity sums its couplings to the others by the heat flux, and we gave that sum's delta function a Gaussian's standard deviation of 1.4 meV, which is four spacings of the lower half of the modes. The modes have Bose–Einstein statistics, and the structure is frozen at every temperature. Anharmonicity, the long free paths of sound waves, any electrons' heat and a film's interfaces are left out.", "known_error": "It usually reads low, and it failed its check on films. For about 55 bulk oxide glasses at room temperature, it gave a median 0.8 of the measured value, and 0.65 to 1.1 for eight in ten. About a quarter of those were measured as diffusivities, which we multiplied by our own heat capacities. For 19 oxide and nitride films the median was 0.8 too, but that range was 0.5 to 1.6, and it predicted the changes between one laboratory's films no better than assuming none. In–Zn and In–Ga–Zn oxides read 0.45 to 0.75, and no oxide of Hf or Zr could be checked. Other temperatures are nearly unchecked, and the cold values can be much lower still, as Si₃N₄'s was at 100 K.", "at_300_k_w_per_m_k": 0.86, "along_x_y_and_z_at_300_k_w_per_m_k": [0.834, 0.972, 0.775], "by_temperature_w_per_m_k": {"100 K": 0.455, "150 K": 0.616, "200 K": 0.725, "250 K": 0.802, "300 K": 0.86, "400 K": 0.942, "500 K": 0.993, "600 K": 1.03}}, "dielectric_response": {"method": "Perturbation theory in r²SCAN+rVV10 by our DFT code, on a shifted 2×2×2 mesh, with the ions' part from the harmonic modes at Γ. One soft mode can dominate that part in a cell.", "known_error": "These weren't themselves checked against measurements. In 356 oxide cells both constants were a median 2% above those of a method in VASP, whose static constant erred by about 25% against measured oxides. That one was 1.6 to 1.8 times too high for five of nine films with much La or Zr, and only 0.4 to 0.6 of the four highest measured constants, those of Nb₂O₅, SrTa₂O₆, LaLuO₃ and a bismuth borate.", "electronic_dielectric_constant": 2.52, "static_dielectric_constant": 5.46, "mean_born_charges_e": {"O": -1.7, "P": 3.63, "Si": 3.53, "Ti": 4.22}}, "run_times": ["r²SCAN+rVV10 relaxation, perturbation theory with a field and Allen–Feldman sums in our DFT code (104 atoms): 540 s on 16 vCPUs (AMD EPYC)."]}